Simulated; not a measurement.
{"formula": "ScIrSi2", "space_group": "Pnma", "property": "electric field gradients and quadrupole couplings", "method": {"name": "r²SCAN", "program": "dft", "known_error": "These runs use's own PAW data, which differ from the ground state's."}, "notes": ["The gradients are for atoms at rest. Vzz is the tensor's principal value of largest size. A coupling is the size of eQVzz/h, for the isotope's tabulated quadrupole moment Q (Stone, IAEA, INDC(NDS)-0833, 2021). A site's number counts its element's sites in the structure's order.", "Spin–orbit coupling is left out, which can move the gradients at and beside Ir. In our tests it moved some heavy elements' by next to nothing, and Bi's in Bi₂Se₃ by over half."], "caution": "Some of these results are doubtful; see the notes after them.", "structure": {"cell": {"a": 6.321, "b": 4.047, "c": 9.522}, "sites": [["Sc", "4c", 0.2354, 0.25, 0.1852], ["Ir", "4c", 0.0885, 0.25, 0.902], ["Si", "4c", 0.2317, 0.25, 0.4744], ["Si", "4c", 0.4611, 0.25, 0.8399]], "relaxed_in": "r²SCAN", "starting_structure": "a calculated one from the Alexandria database"}, "values": {"sites": {"Sc": {"Vzz_1e21_V_per_m2": -2.28, "asymmetry": 0.24, "isotope": "45Sc", "quadrupole_coupling_size_MHz": 12.1, "highest_NQR_line_MHz": 2.59}, "Ir": {"Vzz_1e21_V_per_m2": -13.5, "asymmetry": 0.43, "Vzz_axis": "at 58° to its shortest bond (to Si)", "isotope": "191Ir", "quadrupole_coupling_size_MHz": 267, "highest_NQR_line_MHz": 138}, "Si1": {"Vzz_1e21_V_per_m2": 1.59, "asymmetry": 0.06}, "Si2": {"Vzz_1e21_V_per_m2": -1.05, "asymmetry": 0.77}}}, "ground_state": {"method": "r²SCAN", "program": "dft", "energy_above_hull_meV_per_atom": 6, "magnetic_order": "none"}, "notes_on_the_results": {"notes": ["By Löwdin's projections in the DFT code, Ir's d orbitals hold 8.14 electrons, and dxy + dx²−y² − (dxz + dyz)/2 − dz² is −0.05, with z along the axis of Vzz. These counts move charge from anions to cations, so they compare only between sites with like neighbours, and to about 0.03 electron. A positive imbalance makes Vzz more positive, but uneven p orbitals, which aren't counted, often outweigh it.", "The gradient at Ir is less sure than the known error says.", "At Sc, Si1 and Si2, a coarser mesh of k-points may change the gradient by up to a quarter, or by 0.04 × 10²¹ V/m² where it is small."]}, "run_times": {"this_property": ["r²SCAN single point with electric field gradients (16 atoms, 770 k-points): 2.5 min on 4 vCPUs (Intel Xeon).", "r²SCAN single point with electric field gradients on a coarser k-mesh as a check (16 atoms, 360 k-points): 43 s on 4 vCPUs (Intel Xeon).", "r²SCAN single point (16 atoms, 360 k-points): 11 s on 16 vCPUs (AMD EPYC).", "Together these used 16 vCPU-minutes."]}}